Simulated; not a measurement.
{"formula": "La3YTi4O14", "space_group": "R-3m", "property": "infrared spectrum", "method": {"name": "r²SCAN, from the harmonic vibrations at Γ and the Born charges", "program": "dft", "known_error": "In our tests of r²SCAN on 200 measured infrared and Raman lines of 41 crystals, half of the frequencies were within 1.6% and nine in ten within 7%, soft ones worst, but no intensity was compared with a measurement."}, "notes": ["By symmetry, the optical modes are 5A1g + 7Eg, seen in Raman spectra alone; 10A2u + 14Eu, seen in infrared spectra alone; and 4A1u + 2A2g, seen in neither.", "Only a few kinds of bond are examined in naming a mode's motion, so it may also stretch others.", "The lines are at their harmonic, transverse frequencies, and a negative one is imaginary. Stability away from Γ wasn't calculated. Intensities are areas, averaged over directions and for a mole of the formula as it's written. A relative one has the largest as 100, and is null where symmetry forbids the line. Brackets give the direction of the field that is absorbed. Only the main shares of the kinetic energy are given.", "The remaining notes are on the crystal's structure and ground state.", "In a wide-gap oxide of Ti, V, Nb, Ta, Mo or W, the gap in r²SCAN is typically 0 to 15% below the measured edge of absorption, by our tests."], "caution": "Some of these results are doubtful; see the notes after them.", "structure": {"cell": {"a": 7.314, "c": 17.926}, "sites": [["La", "9d", 0.5, 0, 0.5], ["Y", "3a", 0, 0, 0], ["Ti", "3b", 0, 0, 0.5], ["Ti", "9e", 0.5, 0, 0], ["O", "6c", 0, 0, 0.1188], ["O", "18h", 0.1321, 0.8679, 0.441], ["O", "18h", 0.134, 0.866, 0.6902]], "relaxed_in": "r²SCAN", "starting_structure": "a calculated one from the Materials Project"}, "values": {"infrared_active_lines": 24, "strongest_line_cm-1": null, "as_calculated_for_the_unstable_structure": {"strongest_line_cm-1": null, "its_intensity_km_per_mol": null, "total_intensity_km_per_mol": 39195, "highest_polar_longitudinal_frequency_cm-1": 695, "lines": [{"frequency_cm-1": -86, "symmetry": "A1u", "relative_intensity": null, "raman_active": false, "kinetic_energy": "Ti 99%", "motion": "stretches Ti–O"}, {"frequency_cm-1": -85, "symmetry": "Eu (⊥ c)", "relative_intensity": 100, "raman_active": false, "kinetic_energy": "Ti 58%, O 19%", "motion": "stretches Ti–O"}, {"frequency_cm-1": -73, "symmetry": "Eu (⊥ c)", "relative_intensity": 4, "raman_active": false, "kinetic_energy": "Y 63%, Ti 26%"}, {"frequency_cm-1": -35, "symmetry": "Eu (⊥ c)", "relative_intensity": 30, "raman_active": false, "kinetic_energy": "Ti 94%", "motion": "stretches Ti–O"}, {"frequency_cm-1": 11, "symmetry": "A2u (∥ c)", "relative_intensity": 44, "raman_active": false, "kinetic_energy": "Ti 81%", "motion": "stretches Ti–O"}, {"frequency_cm-1": 57, "symmetry": "A1u", "relative_intensity": null, "raman_active": false, "kinetic_energy": "La 99%"}, {"frequency_cm-1": 80, "symmetry": "Eu (⊥ c)", "relative_intensity": 5, "raman_active": false, "kinetic_energy": "La 87%"}, {"frequency_cm-1": 122, "symmetry": "Eu (⊥ c)", "relative_intensity": 28, "raman_active": false, "kinetic_energy": "La 72%, O 22%"}, {"frequency_cm-1": 144, "symmetry": "A2u (∥ c)", "relative_intensity": 29, "raman_active": false, "kinetic_energy": "La 55%, O 30%"}, {"frequency_cm-1": 153, "symmetry": "Eu (⊥ c)", "relative_intensity": 41, "raman_active": false, "kinetic_energy": "La 50%, O 45%"}, {"frequency_cm-1": 166, "symmetry": "A2u (∥ c)", "relative_intensity": 24, "raman_active": false, "kinetic_energy": "O 63%, Y 20%"}, {"frequency_cm-1": 200, "symmetry": "Eu (⊥ c)", "relative_intensity": 5, "raman_active": false, "kinetic_energy": "O 78%"}, {"frequency_cm-1": 230, "symmetry": "A2u (∥ c)", "relative_intensity": 12, "raman_active": false, "kinetic_energy": "O 83%"}, {"frequency_cm-1": 246, "symmetry": "Eg", "relative_intensity": null, "raman_active": true, "kinetic_energy": "O 100%"}, {"frequency_cm-1": 270, "symmetry": "Eu (⊥ c)", "relative_intensity": 5, "raman_active": false, "kinetic_energy": "O 98%"}, {"frequency_cm-1": 273, "symmetry": "Eu (⊥ c)", "relative_intensity": 6, "raman_active": false, "kinetic_energy": "O 92%"}, {"frequency_cm-1": 283, "symmetry": "A2g", "relative_intensity": null, "raman_active": false, "kinetic_energy": "O 100%"}, {"frequency_cm-1": 287, "symmetry": "A2u (∥ c)", "relative_intensity": 0, "raman_active": false, "kinetic_energy": "O 49%, La 21%, Ti 19%"}, {"frequency_cm-1": 287, "symmetry": "A1u", "relative_intensity": null, "raman_active": false, "kinetic_energy": "O 99%"}, {"frequency_cm-1": 304, "symmetry": "Eg", "relative_intensity": null, "raman_active": true, "kinetic_energy": "O 100%"}, {"frequency_cm-1": 311, "symmetry": "A1g", "relative_intensity": null, "raman_active": true, "kinetic_energy": "O 100%"}, {"frequency_cm-1": 314, "symmetry": "Eg", "relative_intensity": null, "raman_active": true, "kinetic_energy": "O 100%"}, {"frequency_cm-1": 338, "symmetry": "A2u (∥ c)", "relative_intensity": 10, "raman_active": false, "kinetic_energy": "Ti 52%, O 43%"}, {"frequency_cm-1": 338, "symmetry": "Eu (⊥ c)", "relative_intensity": 20, "raman_active": false, "kinetic_energy": "Ti 53%, O 46%"}, {"frequency_cm-1": 350, "symmetry": "A2u (∥ c)", "relative_intensity": 0, "raman_active": false, "kinetic_energy": "La 33%, Ti 25%, Y 23%"}, {"frequency_cm-1": 399, "symmetry": "Eu (⊥ c)", "relative_intensity": 16, "raman_active": false, "kinetic_energy": "O 83%"}, {"frequency_cm-1": 425, "symmetry": "Eg", "relative_intensity": null, "raman_active": true, "kinetic_energy": "O 100%"}, {"frequency_cm-1": 425, "symmetry": "A1g", "relative_intensity": null, "raman_active": true, "kinetic_energy": "O 100%"}, {"frequency_cm-1": 427, "symmetry": "A2u (∥ c)", "relative_intensity": 0, "raman_active": false, "kinetic_energy": "Ti 60%, O 39%"}, {"frequency_cm-1": 448, "symmetry": "Eu (⊥ c)", "relative_intensity": 0, "raman_active": false, "kinetic_energy": "Ti 76%, O 19%", "motion": "stretches Ti–O"}, {"frequency_cm-1": 463, "symmetry": "A2u (∥ c)", "relative_intensity": 10, "raman_active": false, "kinetic_energy": "O 77%, Y 18%"}, {"frequency_cm-1": 484, "symmetry": "A2g", "relative_intensity": null, "raman_active": false, "kinetic_energy": "O 100%", "motion": "stretches Ti–O"}, {"frequency_cm-1": 492, "symmetry": "Eg", "relative_intensity": null, "raman_active": true, "kinetic_energy": "O 100%", "motion": "stretches Ti–O"}, {"frequency_cm-1": 500, "symmetry": "A1g", "relative_intensity": null, "raman_active": true, "kinetic_energy": "O 100%"}, {"frequency_cm-1": 503, "symmetry": "A2u (∥ c)", "relative_intensity": 1, "raman_active": false, "kinetic_energy": "O 65%, Ti 33%", "motion": "stretches Ti–O"}, {"frequency_cm-1": 506, "symmetry": "Eu (⊥ c)", "relative_intensity": 1, "raman_active": false, "kinetic_energy": "O 64%, Ti 33%", "motion": "stretches Ti–O"}, {"frequency_cm-1": 512, "symmetry": "Eu (⊥ c)", "relative_intensity": 0, "raman_active": false, "kinetic_energy": "O 98%", "motion": "stretches Ti–O"}, {"frequency_cm-1": 524, "symmetry": "A1u", "relative_intensity": null, "raman_active": false, "kinetic_energy": "O 100%", "motion": "stretches Ti–O"}, {"frequency_cm-1": 548, "symmetry": "Eg", "relative_intensity": null, "raman_active": true, "kinetic_energy": "O 100%"}, {"frequency_cm-1": 594, "symmetry": "A1g", "relative_intensity": null, "raman_active": true, "kinetic_energy": "O 100%"}, {"frequency_cm-1": 734, "symmetry": "Eg", "relative_intensity": null, "raman_active": true, "kinetic_energy": "O 100%", "motion": "stretches Ti–O"}, {"frequency_cm-1": 735, "symmetry": "A1g", "relative_intensity": null, "raman_active": true, "kinetic_energy": "O 100%", "motion": "stretches Ti–O"}]}}, "ground_state": {"method": "r²SCAN", "program": "dft", "energy_above_hull_meV_per_atom": 50, "magnetic_order": "none"}, "notes_on_the_results": {"notes": ["The mode at 85i cm⁻¹ would give the strongest line if its frequency were real. No line or strength counts as a value, since the structure is unstable.", "The Born charges, as means over directions and each element's atoms, are 4.14 for La, 3.98 for Y, 6.50 for Ti and −3.03 for O. A line's dipole needn't follow from the mean Born charges, since their principal values run from −4.90 to −1.85 for O.", "An imaginary frequency means that in r²SCAN the crystal would distort along that vibration. Moving the atoms along the vibration at 86i cm⁻¹ would lower the space group to R32."]}, "run_times": {"this_property": ["r²SCAN DFPT Γ-point phonons, permittivity and Born charges with their ground state (22 atoms, 50 k-points, further k-points of its own for the field's response): 53 s on 16 vCPUs (AMD EPYC)."]}}